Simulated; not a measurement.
{"formula": "Sm2YIn3Te6", "space_group": "C2/m", "property": "relaxed structure and formation energy", "method": {"name": "r²SCAN+rVV10", "program": "our DFT code"}, "notes": ["A learned potential took the relaxation's first steps, and DFT finished it. No distortion of lower symmetry was looked for, except any that an order of spins or orbitals brings, so the crystal may be unstable against one.", "The values with spin–orbit coupling rest on a further run, with no atom moved. All the others leave it out. In our tests on six compounds, our DFT code and VASP differed by 0.01 eV per atom on average in the coupling's effect on the formation energy. The coupling's change in the states at the Fermi level is from a coarse mesh of k-points, which in our tests left it up to 0.06 per eV per atom off.", "The hull is built from a list of measured and predicted phases of these elements, in the same method. Most of those were relaxed by a learned potential and then loosely by DFT, which in a few left the potential's cell as it was.", "A label such as In1 counts that element's sites, in the structure's order.", "Our list of phases has no other structure of this formula, so none was compared.", "Sm is calculated as trivalent, with its 4f electrons held in the core, so their moment and levels are left out. Its PAW file is pslibrary's, regenerated with an added f projector that was set by agreement with VASP.", "Holding 4f in the core leaves false steps in formation energy from one lanthanide to the next. The energy above the hull mostly cancels these steps. A frozen 4f shell overstates the lanthanides' contraction. In our r²SCAN tests against measured cells, insulators' volumes were typically 2% too large with Pr or Nd and 1 to 2% too small with Dy to Tm, against 0.5% too large with Y, La or Lu. Sm's empty 4f level may really lie below the conduction band, and narrow the gap.", "Its values with spin–orbit coupling are our DFT code's without it, plus the changes that VASP finds in r²SCAN, since our DFT code can't add it with our PAW files that hold 4f electrons in the core."], "caution": "Some of these results are doubtful; see the notes after them.", "values": {"formation_energy_eV_per_atom": -1.15, "energy_above_hull_meV_per_atom": 27, "band_gap_eV": 0.0, "states_at_fermi_level_per_eV_per_atom": 0.019, "unenhanced_sommerfeld_coefficient_mJ_per_K2_per_mol_of_atoms": 0.05, "density_g_per_cm3": 6.14, "volume_Å3_per_atom": 33.82, "magnetic_order_without_4f_moments": "none", "formation_energy_with_spin_orbit_eV_per_atom": -1.136, "band_gap_with_spin_orbit_eV": 0.0, "states_at_fermi_level_with_spin_orbit_per_eV_per_atom": 0.02, "dimensions_of_bonding": 3, "is_polar": false, "nearest_neighbours_Å": {"Y–Te": 3.09, "Sm–Te": 3.13, "In–Te": 3.36}, "neighbours": {"Sm": "6 Te (4 at 3.13 and 2 at 3.14 Å) [SmTe₆ octahedron]", "Y": "6 Te (4 at 3.09 and 2 at 3.10 Å) [YTe₆ octahedron]", "In1": "6 Te (4 at 3.36 and 2 at 3.39 Å) [InTe₆ octahedron, angles 81 to 99°]", "In2": "6 Te (4 at 3.36 and 2 at 3.39 Å) [InTe₆ octahedron, angles 81 to 99°]", "Te1": "1 Y at 3.10 Å, 2 Sm at 3.14 Å and 3 In (2 at 3.36 and 1 at 3.39 Å)", "Te2": "1 Y at 3.09 Å, 2 Sm at 3.13 Å and 3 In (2 at 3.36 and 1 at 3.39 Å)"}, "lowest_mixture_of_other_formulas": [{"formula": "Sm2Te3", "space_group": "Pnma", "share_of_atoms": 0.417, "formation_energy_eV_per_atom": -1.72, "structure_is_from": "the Materials Project"}, {"formula": "In4Te3", "space_group": "Pnnm", "share_of_atoms": 0.292, "formation_energy_eV_per_atom": -0.377, "structure_is_from": "the Materials Project"}, {"formula": "Y2Te3", "space_group": "Fddd", "share_of_atoms": 0.208, "formation_energy_eV_per_atom": -1.685, "structure_is_from": "the Materials Project"}, {"formula": "In", "share_of_atoms": 0.083}], "energy_above_that_mixture_meV_per_atom": 27}, "structure": {"cell": {"a": 7.645, "b": 13.238, "c": 8.416, "beta": 107.61}, "sites": [["Sm", "4g", 0, 0.3335, 0], ["Y", "2a", 0, 0, 0], ["In", "2d", 0, 0.5, 0.5], ["In", "4h", 0, 0.1678, 0.5], ["Te", "4i", 0.254, 0, 0.774], ["Te", "8j", 0.2393, 0.1646, 0.2244]], "relaxed_in": "r²SCAN+rVV10", "before_relaxation": {"source": "a calculated one from the Alexandria database", "space_group": "C2/m", "cell": {"a": 7.722, "b": 13.376, "c": 8.507, "beta": 107.62}, "sites": [["Sm", "4g", 0, 0.3336, 0], ["Y", "2a", 0, 0, 0], ["In", "2d", 0, 0.5, 0.5], ["In", "4h", 0, 0.1681, 0.5], ["Te", "4i", 0.2543, 0, 0.7762], ["Te", "8j", 0.2386, 0.1645, 0.2222]]}}, "notes_on_the_results": {"notes": ["The states at the Fermi level are averaged over about 0.1 eV. The mesh of k-points doesn't resolve so few, so they and the Sommerfeld coefficient are only rough.", "Through its 6 Te, Sm shares edges with 3 Sm, 3 Y and 6 In, and corners with 6 In. Through its 6 Te, Y shares edges with 6 Sm and 6 In, and corners with 6 In. Through its 6 Te, each In shares edges with 4 Sm, 2 Y and 6 In, and corners with 4 Sm and 2 Y.", "The formation energy is relative to rhombohedral Sm, hcp Y (ferromagnetic in r²SCAN+rVV10, unlike the real metal; the moments lower that metal by about 40 meV per Y atom), fcc In and trigonal Te.", "No lower state came from starting with parallel spins.", "It has no gap, as the valence and conduction bands overlap, by at least 0.06 eV.", "In VASP's r²SCAN it has no gap with spin–orbit coupling, as the valence and conduction bands overlap by at least 0.11 eV. Without it there is none, as they overlap by at least 0.06 eV. The two overlaps come from different k-points, so a change in them needn't all be the coupling's.", "Its bands, in r²SCAN+rVV10, touch or overlap only slightly, and that functional can close a real gap."], "on_the_method": {"known_error": "On compounds with a large volume per atom in our tests, it missed measured formation enthalpies by 0.06 eV per atom and volumes by 1.7% on average. Its competing phases and elements may have used any of our builds. Put on one zero, their energies agreed within 0.13 meV per atom in nine of ten, but about one magnetic run in fifty ended in another state."}}, "run_times": {"relaxation_and_ground_state": ["The learned potential PET-OMat, first guess at the structure, which DFT may not use (12 atoms): 11 s on 4 vCPUs (AMD EPYC).", "Our DFT code, r²SCAN+rVV10 single point (12 atoms, 3×3×3 k-mesh, spin-polarised): 14 s on 4 vCPUs (AMD EPYC).", "Our DFT code, r²SCAN+rVV10 single point, 4 runs (12 atoms): from 7 s (128 k-points) to 8 s (100 k-points, light settings) on 16 vCPUs, summing to 29 s.", "Our DFT code, r²SCAN+rVV10 relaxation, 2 runs (12 atoms): 8 s (48 k-points, 6 steps) and 11 s (240 k-points, 2 steps) on 16 vCPUs (AMD EPYC).", "Our DFT code, r²SCAN+rVV10 single point with band energies, 2 runs (12 atoms, 63 k-points): 12 s (bands at 119 k-points) and 14 s (bands at 45 k-points) on 16 vCPUs."]}}